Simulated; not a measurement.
{"formula": "CdCr2Se4", "space_group": "Fd-3m", "property": "the elastic constants, and the bulk, shear and Young's moduli", "method": {"name": "small strains, starting from the crystal as relaxed in PBE+U (U = 2.8 eV on Cr)", "program": "our DFT code", "run_in": "PBE+U", "as_run": ["Our DFT code strained the relaxed crystal, in PBE+U."], "in_general": "The cell is strained slightly along each independent direction, its atoms are relaxed, and the elastic constants are read from the stresses, in the ground state's own method and magnetic order. The moduli are Hill's means for a dense polycrystal at 0 K. They say how a perfect crystal gives at first, and nothing of when it yields or breaks. Our DFT code, VASP or ABINIT gives the forces and stresses, and our own scripts fit the constants to them. Outside our DFT code they also relax the atoms, and they correct VASP's stress for its cutoff."}, "notes": ["Our DFT code strained the relaxed crystal, in PBE+U."], "structure": {"origin_choice": 2, "cell": {"a": 10.949}, "sites": [["Cd", "8a", 0.125, 0.125, 0.125], ["Cr", "16d", 0.5, 0.5, 0.5], ["Se", "32e", 0.2649, 0.2649, 0.2649]], "relaxed_in": "PBE+U (U = 2.8 eV on Cr)", "starting_structure": "a measured one from the Crystallography Open Database"}, "values": {"bulk_modulus_in_GPa": 61, "shear_modulus_in_GPa": 24, "Young's_modulus_in_GPa": 64}, "notes_on_the_results": {"notes": ["Elastic constants in GPa (atoms relaxed under strains of about 1%): C₁₁ = 82.6, C₁₂ = 49.9, C₄₄ = 31.2.", "A polycrystal, by Hill's mean: bulk modulus 60.8 GPa, shear modulus 24.1 GPa, Young's modulus 63.8 GPa, Poisson's ratio 0.33."]}, "run_times": {"this_calculation": ["Our DFT code, PBE+U relaxation in a fixed cell for the elastic constants, 3 runs (14 atoms, 9×9×9 k-mesh, spin-polarised): from 68 s (3 steps) to 5.4 min (4 steps) on 16 vCPUs, summing to 11 min."]}}